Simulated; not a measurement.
{"formula": "Sc2HfZr4Ti", "space_group": "P4/mmm", "property": "magnetic ordering temperature, exchange couplings and magnons", "method": {"name": "r²SCAN linear response, with a classical Monte Carlo", "program": "The DFT code and UppASD 6.0.2"}, "notes": ["The spins are turned slightly, with all the electrons free to relax, and the energy is mapped on E = −Σ J e·e over pairs of unit vectors, so a positive J favours parallel spins.", "The model leaves out anisotropy, which can hold a collinear order against a small gain.", "The Curie–Weiss temperature is much rougher than an ordering temperature, and can have the wrong sign where couplings compete.", "A coupling's neighbours are the number of such pairs that an atom of its first site has, on average.", "The values leave out spin–orbit coupling.", "The remaining notes are on the crystal's structure and ground state.", "r²SCAN can give a metal moments that are too large, or that the real one lacks, and can choose the wrong order."], "caution": "Some of these results are doubtful; see the notes after them.", "structure": {"cell": {"a": 4.503, "c": 8.957}, "sites": [["Sc", "1a", 0, 0, 0], ["Sc", "1d", 0.5, 0.5, 0.5], ["Hf", "1b", 0, 0, 0.5], ["Zr", "4i", 0, 0.5, 0.2482], ["Ti", "1c", 0.5, 0.5, 0]], "relaxed_in": "r²SCAN", "starting_structure": "a calculated one from the Alexandria database"}, "values": {"neel_temperature_K": null, "mean_field_temperature_K": null, "curie_weiss_temperature_K": -271, "model_keeps_the_order": false, "magnon_bandwidth_meV": null, "mean_spins_by_hirshfeld_partitioning_μB": {"Ti": 1.17}, "chief_couplings": [{"pair": "Ti–Ti", "distance_Å": 4.5, "neighbours": 2, "spins": "parallel", "J_meV": -7.7}, {"pair": "Ti–Ti", "distance_Å": 4.5, "neighbours": 2, "spins": "opposed", "J_meV": -4.3}, {"pair": "Ti–Ti", "distance_Å": 6.37, "neighbours": 4, "spins": "opposed", "J_meV": -15.1}, {"pair": "Ti–Ti", "distance_Å": 9.01, "neighbours": 2, "spins": "parallel", "J_meV": -1.8}, {"pair": "Ti–Ti", "distance_Å": 9.01, "neighbours": 2, "spins": "parallel", "J_meV": -1.2}, {"pair": "Ti–Ti", "distance_Å": 10.03, "neighbours": 8, "spins": "half opposed", "J_meV": 0.28}, {"pair": "Ti–Ti", "distance_Å": 10.99, "neighbours": 8, "spins": "parallel", "J_meV": 1.8}, {"pair": "Ti–Ti", "distance_Å": 12.74, "neighbours": 4, "spins": "parallel", "J_meV": 0.7}]}, "ground_state": {"method": "r²SCAN", "program": "dft", "energy_above_hull_meV_per_atom": 109, "magnetic_order": "antiferromagnetic"}, "notes_on_the_results": {"notes": ["In this calculation it is a metal. The moment on Zr (0.24 μB) counts as induced, and not as a spin. Induced moments are by Hirshfeld's partitioning. The spins of Ti are given the atoms' own moments, by Hirshfeld's partitioning, since the DFT code's figure for the moment that turns with each is much smaller, or of the other sign. The magnons depend on that choice, and are rough.", "All of one atom's couplings add up to: Ti +62.6 meV. In such a sum each counts as positive where it favours this order. The model fades them out between 12 and 24 Å, and each sum is of the faded ones, though the chief couplings are given whole. Pairs that the crystal's symmetry relates have different couplings in this order, which no Heisenberg model on a rigid lattice would give. The couplings are therefore averaged, and then add up to: Ti +71.5 meV. In the model, parallel spins lie 71 meV per spin above this order, with the structure held.", "In the model this order is stable against every small turn, so no spiral, canting or other order lies lower. That is for the averaged couplings. With those that were calculated, a small turn lowers this order's energy markedly, so a canted state or another order may lie lower.", "In a classical Monte Carlo (UppASD) it orders at 200 K, against 276 K in mean field. Moments this small change their size as they turn, which the model leaves out, so the temperatures may be wrong by a factor of two or more.", "Magnons, by UppASD's linear spin-wave theory without anisotropy: their band is 149 meV wide, and long waves travel at 93 km/s in the fastest direction. The long waves' speed in the slowest direction couldn't be settled. The higher magnons would be broadened by the electrons' spin flips. The model holds these small moments at a fixed size, so its magnons may be far off.", "Since the couplings that were calculated leave this order far from stable, neither its ordering temperatures nor its magnons count as values.", "The response is on a k-mesh of 256 points, with a smearing of 0.1 eV.", "A metal's distant couplings converge slowly. In our test on 142 metals of up to 16 atoms, by the force theorem, a k-mesh 1.5 times as fine, with the couplings faded out by 36 Å, changed the mean-field temperature by a median 1%. It changed those stiffnesses and magnon speeds that we would give as values by a median 3%, and one in ten by over 14%, and it reversed the order's stability against small turns in 9 of the metals.", "The remaining notes are on the crystal's structure and ground state.", "In its magnetic order, a distortion shifts atoms by up to 0.02 Å, which is averaged out in the structure that is given."]}, "run_times": {"this_property": ["r²SCAN single point (16 atoms, 54 k-points, spin-polarised, light settings): 48 s on 4 vCPUs (Intel Xeon).", "r²SCAN single point with exchange couplings (16 atoms, 256 k-points, spin-polarised): 13 min on 60 vCPUs (Intel Xeon).", "UppASD, classical Heisenberg Monte Carlo temperature scan with the model's ground state and spin waves (2 spins and 300 couplings per cell, supercells of some thousands of spins): 3.7 min on 2 vCPUs (AMD EPYC).", "Together these used 13 vCPU-hours."]}}